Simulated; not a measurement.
{"film": "amorphous In–Ga oxide (In:Ga = 3:1)", "defect": "one added H", "method": "Plane-wave PAW DFT in VASP 6.6.1, with the potentials In_d, Ga_d_GW, Zn, O and H, at 450 eV, in a periodic amorphous cell of about 72 metal atoms, made self-consistent at the one k-point (¼, ¼, ¼). Each run begins with a rough one in PBEsol, which in a charged cell gives a BRMIX warning, as it starts from neutral atoms. Every run is a single point at a structure that r²SCAN relaxed in our DFT code, in a cell that a learned potential had quenched. A defect's structure is a minimum from a search about one site. It needn't be the lowest there, nor its charge the stable one. The cell has one defect for about 100 O, and a uniform background cancels any charge. Its O are matched to the perfect film's by the least movement, which also names any vacant site, and a distance from the defect is from the nearest of that site and its H. r²SCAN and LAK are meta-GGAs, and HSE06 is a screened hybrid. A shift is a core electron's binding energy, as XPS sees it, less its element's mean in the perfect cell. An initial-state shift has no hole, and is that of the depth of r²SCAN's 1s level, for the metals too. A shift with the hole comes from the cost in total energy of taking an electron from one atom's O 1s, In 3d, Ga 2p or Zn 2p shell and out of the cell, while the valence electrons relax, without spin, and the atoms and the other core electrons are held. That cost less the 1s level's depth is set against its mean over eight O, or two atoms of that metal, drawn at random from the perfect cell, and the difference is added to the initial-state shift. A defect's cell is aligned with the perfect one on the levels of the half of the atoms that lie furthest from the defect. The atoms described are any hydroxyl's O, the nearest metal to any H on metal and, where electrons are trapped, the nearby metal or pair of metals whose spheres gain most s electrons in r²SCAN. Beside an H, those must also match the metals that hold the electrons in our DFT code. If that leaves no O or no metal, the most changed one is added, which is that within 4 Å whose 1s level the defect moves most, up or down. In, Ga and Zn count as bonded to O within 2.65, 2.35 and 2.5 Å, and to H within 2.45, 2.2 and 2.25, and H to O within 1.3.", "film's_making": "The film is modelled by 8 cubic, periodic and stoichiometric cells of 180 atoms, with no surface and no hydrogen of their own. A learned potential cooled each from a melt, at 10 K/ps from 1,900 to 700 K, at no pressure. r²SCAN relaxed the cells to zero pressure, though a cube keeps a shear stress of about 1 GPa, and aged them: it put a vacancy (neutral, and +2) or a proton at each O, or a hydride beside each metal atom, relaxed, undid that and relaxed again, and kept any form that was over 0.04 eV lower with no O–O or metal–metal bond. A wider search can still find lower ones. A sputtered or ALD film isn't made so, and its structure may differ.", "known_errors": "An initial-state shift can have the wrong sign beside a defect: in our first 450 or so defects, r²SCAN's hole added 0.4 to 1.0 eV at a hydroxyl, and took 0.3 to 1.0 eV from a metal with trapped electrons, 0.2 ± 0.1 from a hydride's metal and 0.1 ± 0.2 from an O beside a vacancy. Beside a charged defect that was alone, with no free carriers, the shifts would be roughly 0.2 eV higher for each positive charge and lower for each negative one, which can be 100% of them, and that isn't added. The few drawn atoms leave the zero of the shifts with a hole unsure by about 0.04 eV, or 8% of a shift of 0.5 eV. In five defects' cells, a cutoff of 600 eV or four k-points moved r²SCAN's shifts by at most 0.01 eV, or 2% of their mean size. Between gases, such shifts were within about 5% of those of PySCF with all electrons, though each metal had only two or three gases. No larger cell was tried, and no second code has repeated a film.", "lab_check": "Against hydroxyls' measured O 1s shifts in eight crystalline hydroxides and oxyhydroxides, r²SCAN's were 14% (0.16 eV) off on average, mostly too small, which passes our bar of 25%. LAK's and HSE06's were 12% off. In amorphous InGaZnO₄, ZnGa₂O₄ and ZnAl₂O₄, seven separations of O 1s from a metal's line, less the same in that metal's own oxide, were 92% (0.23 eV) off in r²SCAN, which misses that bar, though the sources themselves scatter by 0.1 to 0.3 eV. The shifts of metal–metal bonds in GaSe and InSe had the right sign and were 33% too small, but are too few for a test. No shift at a vacancy or a hydride was checked.", "series": "XPS shifts: added H atoms in amorphous In–Ga oxide (In:Ga = 3:1)", "cell": {"name": "cell 8, site 112", "atoms_with_no_defect": "In54 Ga18 O108", "side_Å": 13.25, "film's_density_g/cm³": 6.51}, "charge": "−1", "hydrogen_is": "H on metal", "atoms_within_4_Å_of_the_defect_or_described_below,_by_their_numbers_in_this_cell,_xyz_in_Å": "H 180: 0.00 0.00 0.00; In 7: -0.78 1.35 -0.93; In 41: 1.12 -1.54 0.39; O 117: -0.47 1.81 1.44; O 93: 2.43 -0.17 -0.71; O 161: 0.38 -2.04 -1.49; Ga 68: 1.12 1.12 2.30; O 149: -2.64 0.39 -0.85; O 103: 1.75 -0.59 2.19; O 171: -0.44 0.31 -2.86; In 43: 1.47 -0.67 -2.70; O 118: -0.14 -2.96 1.29; O 88: 0.91 2.95 -1.11; O 128: 2.18 2.29 1.25; In 36: 2.71 1.85 -0.94; In 38: -2.57 -1.04 -2.30; O 169: -3.12 -0.75 1.91; O 97: -2.83 -2.58 -0.65; In 53: 0.52 3.76 0.94; O 75: -1.68 2.83 -2.13; Ga 66: -1.57 -3.61 0.31; O 166: 2.95 -2.66 0.04", "about_this_form": ["This form came from a search for H on metal, which usually isn't the lowest at this charge: in r²SCAN a hydroxyl beside a metal–metal bond is often lower."], "atoms": [{"line": "O 1s of atom 166", "is": "the most changed O within 4 Å", "neighbours_(and_how_many_O_each_metal_has)": "Ga at 1.86 Å (5 O), Ga at 1.87 Å (5 O), In at 2.18 Å (5 O)", "from_the_defect_Å": 3.97, "in_the_perfect_film": "Ga at 1.81 Å (4 O), Ga at 1.92 Å (5 O), In at 2.13 Å (5 O)", "moved_from_there_Å": 0.06, "initial-state_shift_in_r²SCAN_eV": -0.02, "of_which_the_change_from_the_perfect_film_eV": -0.57, "shift_with_the_hole_eV": {"r²SCAN": 0.25, "LAK": 0.26, "HSE06": 0.24}}, {"line": "In 3d of atom 7", "is": "the nearest metal to an H on metal", "neighbours": "O at 2.10, 2.10, 2.22, 2.34 and 2.43 Å; H at 1.82 Å; nearest metal In at 3.23 Å", "from_the_defect_Å": 1.82, "in_the_perfect_film": "O at 2.08, 2.12, 2.23, 2.26, 2.26 and 2.34 Å; nearest metal In at 3.23 Å", "moved_from_there_Å": 0.22, "initial-state_shift_in_r²SCAN_eV": 0.1, "of_which_the_change_from_the_perfect_film_eV": -0.03, "shift_with_the_hole_eV": {"r²SCAN": -0.1, "LAK": -0.1, "HSE06": -0.12}}], "other_atoms_within_4_Å": {"columns": "the atom (and its neighbours), its distance from the defect in Å, its initial-state shift in r²SCAN, and the change in that from the perfect film, in eV", "rows": ["In 41 (5 O and 1 H, was 5 O) 1.94 -0.43 -0.44", "O 117 (In3Ga) 2.36 0.34 -0.23", "O 93 (In3Ga, was In4) 2.54 -0.17 -0.55", "O 161 (In3) 2.56 -0.75 -0.21", "Ga 68 (4 O) 2.79 0.16 -0.04", "O 149 (In3) 2.80 -0.50 -0.33", "O 103 (In2Ga) 2.87 0.23 -0.20", "O 171 (In4) 2.91 -0.25 0.04", "In 43 (6 O) 3.14 -0.36 -0.04", "O 118 (In2Ga) 3.23 0.11 -0.16", "O 88 (In4) 3.28 0.50 0.04", "O 128 (In3Ga) 3.40 0.35 -0.02", "In 36 (5 O) 3.41 0.48 -0.21", "In 38 (6 O) 3.61 -0.01 -0.02", "O 169 (In3) 3.73 -0.29 -0.05", "O 97 (In3Ga) 3.88 0.10 0.02", "In 53 (6 O) 3.91 -0.03 -0.05", "O 75 (In3) 3.92 -0.47 0.07", "Ga 66 (4 O) 3.95 0.17 0.00"]}, "initial-state_shifts_in_r²SCAN_of_the_cell's_108_O": {"mean_change_from_the_perfect_film_of_the_13_within_4_Å_eV": -0.17, "greatest_eV": {"here": 0.6, "at_the_same_sites_in_the_perfect_film": 0.66}, "number_over_+0.8_eV": {"here": 0, "at_the_same_sites_in_the_perfect_film": 0}}, "rough_addition_to_the_shifts_beside_the_defect_if_it_were_alone,_with_no_background_or_free_carriers,_as_a_point_charge_in_the_film's_calculated_static_permittivity_eV": -0.17, "mean_seconds_for_one_hole_on_16_vCPUs,_with_the_last_two_starting_from_r²SCAN's_orbitals": {"the start in PBEsol": 290, "r²SCAN": 500, "LAK": 656, "HSE06": 2562}, "run_times": ["r²SCAN ground state, with core levels and field gradients, in VASP, 2 runs (180 to 181 atoms): 496 to 593 s each on 16 vCPUs (AMD EPYC).", "single points with a core hole in r²SCAN, then LAK, then HSE06, in VASP, 2 runs (181 atoms): 3,927 to 4,093 s each on 16 vCPUs (AMD EPYC, Intel Xeon).", "LAK ground state, with core levels and field gradients, in VASP (181 atoms): 1,312 s on 16 vCPUs (AMD EPYC).", "HSE06 ground state, with core levels and field gradients, in VASP (181 atoms): 3,126 s on 16 vCPUs (AMD EPYC)."]}